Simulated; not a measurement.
{"formula": "Cs2NaLaBr6", "space_group": "Fm-3m", "property": "spin–orbit splittings at the band edges", "method": {"name": "r²SCAN with spin–orbit coupling", "program": "dft", "known_error": "In our tests on 11 semiconductors with no atom heavier than tellurium, r²SCAN's split-off energies were typically 5% under the measured ones (in Carrier and Wei, arXiv:cond-mat/0403409), while its gaps are usually too narrow, and its spin splittings have had only one test against measurement (Sakano et al., arXiv:1205.3005)."}, "notes": ["The bands, and so the gap, were made self-consistent with spin–orbit coupling, with no atom moved.", "The crystal has an inversion, which with time reversal keeps every level twofold, so no band's spins are split.", "The remaining notes are on the crystal's structure and ground state.", "The gap of a halide in r²SCAN+rVV10 is typically 25 to 35% too narrow, by our tests."], "structure": {"cell": {"a": 11.466}, "sites": [["Cs", "8c", 0.25, 0.25, 0.25], ["Na", "4a", 0, 0, 0], ["La", "4b", 0.5, 0.5, 0.5], ["Br", "24e", 0.2471, 0, 0]], "relaxed_in": "r²SCAN+rVV10", "starting_structure": "a calculated one from the Materials Project"}, "values": {"r²SCAN_gap_without_the_coupling_eV": 4.59, "r²SCAN_gap_with_the_coupling_eV": 4.44, "valence_top_at": "Γ", "conduction_bottom_at": "Γ", "valence_spin_splitting_meV": 0, "valence_spin_splitting_coefficient_α_eV_Å": 0, "conduction_spin_splitting_meV": 0, "conduction_spin_splitting_coefficient_α_eV_Å": 0}, "ground_state": {"method": "r²SCAN+rVV10", "program": "dft", "energy_above_hull_meV_per_atom": 24, "magnetic_order": "none"}, "notes_on_the_results": {"notes": ["Without the coupling, the valence edge at Γ is a threefold level. With it, the second pair of levels there lies under 1 meV lower than the first, and the third 194 meV lower. The closest fit to one threefold level has a split-off energy of 194 meV. That doesn't count as a value, since without the coupling another level lies only 268 meV beyond it, and may be among those pairs.", "Without the coupling, the conduction edge isn't a threefold level that lies clear of the other bands, so it gets no split-off energy."]}, "run_times": {"this_property": ["r²SCAN single point, 2 runs (10 atoms): 6 s (3×3×3 k-mesh) and 10 s (5×5×5 k-mesh) on 4 vCPUs (AMD EPYC).", "r²SCAN single point with band energies, 2 runs (10 atoms, 3×3×3 k-mesh): 7 s (bands at 2 k-points) and 10 s (bands at 22 k-points) on 4 vCPUs (AMD EPYC).", "r²SCAN+SOC single point with band energies (10 atoms, 3×3×3 k-mesh, with a search for the band edges over many further k-points): 8 s on 16 vCPUs (AMD EPYC).", "Together these used 4.3 vCPU-minutes."]}}